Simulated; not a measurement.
{"formula": "ZrPd7Al2", "space_group": "I4/mmm", "property": "Bader charges", "method": {"name": "r²SCAN, with Bader's analysis of the density", "program": "our DFT code", "known_error": "In our tests on over 100 crystals, our DFT code's and VASP's mean charges of an element differed by 0.01 e in the median, and by about 0.3 e at most, in perchlorates, where our DFT code's match a calculation with all the electrons."}, "notes": ["Sites are numbered by element in the order of the structure's list, and are given only where an element's atoms differ by 0.05 e or more.", "A Bader charge is not an oxidation state: in a salt it's usually smaller, and in an alloy it also counts how the atoms share the space.", "Our own script averages the atoms' charges, and gives any maximum of the density on a bond between two like atoms of a non-metal or metalloid to those atoms.", "Electrons between the atoms, as in an electride, count as an atom's unless the density has a maximum there."], "structure": {"cell": {"a": 4.037, "c": 19.684}, "sites": [["Zr", "2a", 0, 0, 0], ["Pd", "2b", 0, 0, 0.5], ["Pd", "4d", 0, 0.5, 0.25], ["Pd", "8g", 0, 0.5, 0.1003], ["Al", "4e", 0, 0, 0.3247]], "relaxed_in": "r²SCAN", "starting_structure": "a calculated one from the Alexandria database"}, "values": {"mean_charges_e": {"Zr": 1.82, "Pd": -0.82, "Al": 1.97}, "charges_of_unlike_sites_e": {"Pd1": -0.55, "Pd2": -1.0, "Pd3": -0.8}, "mean_basin_volumes_Å3": {"Zr": 12.6, "Pd": 19.5, "Al": 5.7}}, "ground_state": {"method": "r²SCAN", "program": "our DFT code", "energy_above_hull_meV_per_atom": 89, "magnetic_order": "none"}, "run_times": {"this_property": ["Our DFT code, r²SCAN single point with Bader charges (10 atoms, 576 k-points): 19 s on 4 vCPUs (AMD EPYC)."]}}